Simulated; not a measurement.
{"formula": "C16H10CdN6S2", "space_group": "P-1", "property": "effective masses", "method": {"name": "r²SCAN+rVV10 without spin–orbit coupling or phonons, as the bare bands' conductivity masses, averaged over each edge's carriers at 300 K", "program": "The DFT code and BoltzTraP2 26.3.1"}, "notes": ["A carrier's mass is the harmonic mean over directions.", "The distance to the next band is the least at one k-point, among the states within 0.1 eV of the edge.", "A density-of-states mass gives the effective density of states at 300 K, and can lie under the conductivity mass where a band isn't parabolic.", "Values are capped at 50 mₑ. A heavier mass is only rough, and the interpolation's noise can make it far too light.", "Coordinates of k are in the reciprocal axes of the conventional cell.", "The remaining notes are on the crystal's structure and ground state.", "The gap in r²SCAN+rVV10 is typically 20 to 30% too narrow, by our tests."], "caution": "Some of these results are doubtful; see the notes after them.", "structure": {"cell": {"a": 5.862, "b": 7.408, "c": 9.184, "alpha": 89.78, "beta": 74.81, "gamma": 87.78}, "sites": [["Cd", "1a", 0, 0, 0], ["C", "2i", 0.0772, 0.2332, 0.4661], ["C", "2i", 0.1335, 0.7229, 0.4276], ["C", "2i", 0.1524, 0.7933, 0.2829], ["C", "2i", 0.2472, 0.1276, 0.5106], ["C", "2i", 0.3229, 0.6111, 0.4637], ["C", "2i", 0.3277, 0.5859, 0.6142], ["C", "2i", 0.4643, 0.2173, 0.0698], ["C", "2i", 0.4988, 0.5236, 0.3501], ["N", "2i", 0.0191, 0.1079, 0.7525], ["N", "2i", 0.2213, 0.0675, 0.6504], ["N", "2i", 0.3578, 0.8489, 0.9162], ["H", "2i", 0.1123, 0.2793, 0.3506], ["H", "2i", 0.1994, 0.656, 0.7048], ["H", "2i", 0.3112, 0.7723, 0.192], ["H", "2i", 0.4137, 0.0892, 0.4302], ["H", "2i", 0.4986, 0.5368, 0.2327], ["S", "2i", 0.2192, 0.3138, 0.049]], "relaxed_in": "r²SCAN+rVV10", "starting_structure": "a measured one from the Crystallography Open Database"}, "values": {"electron_mass_mₑ": 9.1, "electron_masses_by_direction_mₑ": {"at 16° from a": 4.0, "at 14° from b": 14, "at 2° from the normal to the ab plane": "over 50"}, "electron_mass_within_layers_mₑ": 7.2, "electron_density_of_states_mass_mₑ": 8.1, "effective_density_of_conduction_states_at_300_K_per_cm3": 5.8e+20, "conduction_bottom_at": "zone-boundary point k = (0.5, 0, 0.5)", "distance_to_the_next_conduction_band_eV": 0.62, "hole_mass_mₑ": 13, "hole_masses_by_direction_mₑ": {"at 12° from c": 7.3, "at 12° from the normal to the bc plane": 14, "at 8° from b": "over 50"}, "hole_mass_within_layers_mₑ": 11, "hole_density_of_states_mass_mₑ": 13, "effective_density_of_valence_states_at_300_K_per_cm3": 1.2e+21, "valence_top_at": "near k = (0.25, −0.36, 0.27)", "distance_to_the_next_valence_band_eV": 0.01}, "ground_state": {"method": "r²SCAN+rVV10", "program": "dft", "energy_above_hull_meV_per_atom": 286, "magnetic_order": "none"}, "notes_on_the_results": {"notes": ["Electrons, whose edge lies at the zone-boundary point k = (0.5, 0, 0.5): 3.97 mₑ at 16° from a, 13.6 at 14° from b and 270 at 2° from the normal to the ab plane, with a harmonic mean of 9.12. Within the layers the mass runs from 4.11 mₑ at 9° from a to 27.5 at 9° from [11−1], with a harmonic mean of 7.16. Their density-of-states mass, with all bands and valleys, is 8.09 mₑ. At the edge's own wavevector, the next band lies 0.84 eV higher. Among the states within 0.1 eV of the edge, that vertical distance falls to about 0.62 eV.", "Holes, whose edge lies at a point near k = (0.25, −0.36, 0.27): 7.32 mₑ at 12° from c, 13.5 at 12° from the normal to the bc plane and 57 at 8° from b, with a harmonic mean of 13.1. Within the layers the mass runs from 8.77 mₑ at 5° from [1−11] to 16.2 at 32° from the normal to the bc plane, with a harmonic mean of 11.4. Their density-of-states mass, with all bands and valleys, is 13.5 mₑ. At the edge's own wavevector, the next band lies 0.09 eV lower. Among the states within 0.1 eV of the edge, that vertical distance falls to about 0.01 eV.", "HSE06 puts the valence top at zone-boundary point k = (0, 0.5, 0), so the holes' masses may differ from these.", "A check of the slopes at some points suggests that the interpolation makes the holes about 8% too heavy."], "on_the_method": {"known_error": "We have no test on bands as narrow as its electrons' and holes', whose masses depend strongly on the functional, and whose real carriers often hop as small polarons."}}, "run_times": {"this_property": ["r²SCAN+rVV10 single point with band energies, 6 runs (35 atoms, 32 k-points): from 7 s (bands at 1 k-point) to 35 s (bands at 320 k-points) on 16 vCPUs (AMD EPYC), summing to 2.2 min.", "BoltzTraP2, band interpolation and Boltzmann transport (35 atoms, 5 bands, 561 irreducible k-points): 7 s on 4 vCPUs (AMD EPYC).", "Together these used 35 vCPU-minutes."]}}